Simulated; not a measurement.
{"fragment": "TiBr2", "formula": "TiBr2", "face": "γ-TiAl(110)", "about": "Part of a network of reactions for the thermal atomic layer deposition of TiAl on itself. The slab was cut from the crystal at rev-vdW-DF2's lattice (a = 2.808, c = 4.064 Å), and is 8.4 Å thick, with its lowest 57% of atoms held and Al outermost. Its indices are those of the usual four-atom cell, whose a is √2 times that one. In rev-vdW-DF2 it had the lowest surface energy, by only 1 to 3%, of 8 endings of 5 low-index faces that aren't polar, each in its smallest cell, at chemical potentials midway between those of the film's equilibria with its two neighbouring solids. In rev-vdW-DF2's tests of this slab with Cl, CO and an adatom, a finer k-mesh than the energies' moved an energy of adsorption by up to 0.02 eV (1.3%), a wider cell (where the site was the same) by 0.02 eV (1.4%), and more held layers by 0.09 eV (6.0%), where the percentages are of those energies' mean size. The film is taken to be this form of the crystal, though it may grow in another, or be amorphous. The clean slab has no moment in rev-vdW-DF2, but r²SCAN+rVV10 has a magnetic state that is 5 meV an atom lower, which isn't used.", "method": "Plane-wave PAW DFT. rev-vdW-DF2 made the structures and vibrations, from starts that learned potentials proposed, and r²SCAN+rVV10, optB88-vdW and RPBE are single points on those structures. optB88-vdW is close kin to rev-vdW-DF2, so their agreement shows little, and RPBE has no dispersion, so it binds large fragments too weakly. A star marks what is adsorbed. Each fragment is alone in its cell on a clean face, where a film that grows is crowded and rough. Energies are electronic, with no zero-point energy unless they say so. The slab is Al48Ti36, with its lowest 48 atoms held, in a cell of 1.37 nm² by 25 Å, with a dipole correction. Its k-mesh is 2×2 shifted for structures and 3×3 for energies, which are extrapolated from a Gaussian smearing of 0.2 eV. Each energy had a search for lower electronic states. rev-vdW-DF2's also tested for a magnet, and the other methods have spin only where it found one. Free molecules and solids were relaxed in rev-vdW-DF2 too, in cells and meshes of their own, and each method has one cutoff for them and the slab. Atoms count as bonded within 1.22 times the sum of their covalent radii plus 0.1 Å, and hollows of different stacking aren't told apart. Wavenumbers are with the slab held still, so by the reduced mass the stretch of a bond to one of its atoms is too low, by up to about half where that atom is much the lighter.", "search": "The learned potential PET-MAD relaxed 48 starts, which were made by docking it at random sites. It then tried 32 changes to the lowest. Another learned potential relaxed 48 more starts. DFT relaxed 3 of the proposed structures.", "known_errors": ["Against 9 binding energies of H, O and small molecules on Ru, Rh and Ir, derived from measurements, the mean absolute error was 0.33 eV (29% of the mean size) in rev-vdW-DF2, 0.49 (43%) in r²SCAN+rVV10, 0.33 (29%) in optB88-vdW and 0.29 (25%) in RPBE. In rev-vdW-DF2, all of them were too strong. RPBE's error is mostly that of NH₃ and two alkanes, which it binds too weakly or not at all. In rev-vdW-DF2, 7 differences between them of over 0.2 eV (0.61 on average) were 25% off, and 100% had the right sign. So rev-vdW-DF2 missed our pass mark (0.2 eV and 25%, with differences under 50% off and 85% right in sign). Trends between faces are barely tested. No measured case had a halogen, a precursor or a large ligand, or was on Mo or a compound.", "In all 26 whole reactions that were checked against tabulated enthalpies (of metal halides, carbonyls and RuO₄), all four methods put the way from the gaseous precursor to the film too far uphill, by a mean 1.6 to 1.9 eV a molecule (47% to 57% of the mean size). Their spread doesn't show this error, and how it's shared among the steps is unknown.", "A random 75 early fragments were searched again, about three times as hard and from another seed. In rev-vdW-DF2 that found a state over 0.1 eV lower (3% of a mean formation energy) in 6 of them, by at most 0.8 eV. The larger ones among them had had about 50 to 65 starts on PET-MAD, where later ones have 112."], "formation_energy_eV": {"reaction": "Ti(solid) + 2 HBr(g) → TiBr2* + H2(g)", "rev-vdW-DF2": -3.88, "r²SCAN+rVV10": -4.15, "optB88-vdW": -4.04, "RPBE": -3.4, "range": "0.75 eV, 19% of their mean size (0.27 eV without RPBE)", "signs": "agree"}, "in_rev-vdW-DF2": {"bonded": "Ti to 4 Al and 1 Ti; Br to 1 Al (×2)", "bonds_to_the_slab_Å": {"Ti1–Ti(s)": [2.62], "Ti1–Al(s)": [2.83, 2.83, 2.87, 2.87], "Br2–Al(s)": [2.67], "Br3–Al(s)": [2.67]}, "own_bonds_Å": {"Ti1–Br2": 2.49, "Ti1–Br3": 2.49}, "bader_charge_e": -0.4, "bader_charges_e": {"Ti1": 0.96, "Br2": -0.68, "Br3": -0.68}, "work_function_eV": {"clean": 4.29, "with_it": 4.47}, "d_band_centre_of_the_bonded_atoms_when_clean_eV": 1.13, "moment_of_the_cell_μB": 0.52, "largest_move_of_a_slab_atom_Å": 0.13, "wavenumbers_cm-1": "32 36 57 77 97 121 131 249 297", "poses_and_their_eV_above_it_on_the_structures_mesh": [["Ti to 4 Al and 1 Ti; Br to 1 Al (×2)", 0.0], ["Ti to 4 Al and 1 Ti; Br to 1 Al (×2)", 0.25]], "structure_Å": "Ti1 0.00 0.00 1.33; Br2 1.53 -1.45 2.65; Br3 -1.53 1.45 2.65; Ti(s) 0.00 0.00 -1.29; Al(s) 2.15 -1.41 0.05; Al(s) -2.09 -1.40 0.03; Al(s) 2.09 1.40 0.03; Al(s) -2.15 1.41 0.05"}, "doubts": ["Some of these results are doubtful; see the notes after them."], "notes_on_the_results": {"doubts": ["It has a moment, but r²SCAN+rVV10 would make the whole slab a magnet. So that method ran without spin, and its energy includes rev-vdW-DF2's change with spin, of -0.02 eV.", "It has a moment in RPBE that differs from rev-vdW-DF2's by over 2 μB, so that energy may include the slab's own magnetism."]}, "run_times": ["a search for a fragment's poses with the learned potential PET-MAD (87 atoms): 182 s on 16 vCPUs (Intel Xeon).", "relaxations with a learned potential, and not DFT (87 atoms): 7 s on one shared H100.", "rev-vdW-DF2 relaxation of a slab, 4 runs (84 to 87 atoms): 24 to 479 s each on 16 vCPUs (AMD EPYC, Intel Xeon).", "rev-vdW-DF2 single point on a slab, with a search for lower electronic states, 4 runs (84 to 87 atoms): 22 to 274 s each on 16 vCPUs (AMD EPYC, Intel Xeon).", "r²SCAN+rVV10 single point on a slab, with a search for lower electronic states, 2 runs (84 to 87 atoms): 85 to 134 s each on 16 vCPUs (AMD EPYC).", "optB88-vdW single point on a slab, with a search for lower electronic states, 2 runs (84 to 87 atoms): 35 to 623 s each on 16 vCPUs (AMD EPYC, Intel Xeon).", "RPBE single point on a slab, with a search for lower electronic states, 2 runs (84 to 87 atoms): 26 to 562 s each on 16 vCPUs (AMD EPYC, Intel Xeon).", "rev-vdW-DF2 force constants of an adsorbate by finite differences in the DFT code (87 atoms): 326 s on 16 vCPUs (AMD EPYC)."]}